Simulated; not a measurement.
{"material": "amorphous Si₅₃Ca₂₃B₁₆Y₈ oxynitride with 39% N", "nominal_atomic_percent": {"B": 6.72, "Ca": 9.66, "N": 22.62, "O": 35.38, "Si": 22.26, "Y": 3.36}, "how_its_cells_were_made": "The learned potential PET-MAD-S 1.6 cooled 6 melts of about 100 atoms (starting temperature 4200 to 4400 K) at 120 K/ps, with its pressure corrected to DFT's, to 45% of their starting temperature, and then to 300 K in a few ps. VASP, in r²SCAN+rVV10 without spin, then relaxed each glass's atoms and volume at 0 K. Springs kept the hot anions from pairing. So fast a quench leaves more disorder than a real glass has, and the composition may really crystallise or unmix.", "caution": "Some of these results are doubtful; see the notes after them.", "cell": "Number 4 of 6. One cell's values scatter about the glass's.", "atoms_in_the_cell": {"B": 7, "Ca": 9, "N": 22, "O": 35, "Si": 22, "Y": 3}, "structure": {"method": "A learned potential's quench, last relaxed in r²SCAN+rVV10 by our DFT code.", "cubic_cell_side_angstrom": 10.638, "positions_angstrom": {"B": [[6.21, 9.97, 6.23], [9.16, 4.85, 1.72], [3.63, 8.59, 10.34], [3.28, 6.82, 1.51], [3.93, 6.3, 7.3], [1.29, 3.47, 10.02], [6.26, 3.91, 4.81]], "Ca": [[2.14, 4.0, 4.3], [1.05, 9.59, 0.12], [8.07, 8.39, 5.06], [3.66, 5.12, 9.87], [9.49, 1.32, 8.98], [10.1, 0.16, 4.27], [10.29, 2.26, 1.62], [9.5, 2.88, 5.89], [3.26, 1.11, 9.23]], "N": [[6.93, 2.55, 10.19], [5.31, 0.63, 6.41], [3.48, 5.09, 7.57], [8.26, 3.71, 1.58], [5.07, 4.01, 0.92], [10.09, 4.89, 7.12], [2.15, 10.55, 2.13], [7.7, 2.09, 7.48], [4.59, 7.44, 7.12], [6.61, 2.46, 4.79], [4.78, 7.85, 9.9], [2.6, 3.07, 10.5], [8.81, 6.1, 2.34], [7.03, 4.39, 3.67], [4.77, 9.25, 2.79], [7.19, 7.31, 8.72], [5.46, 4.73, 5.61], [7.49, 10.62, 5.55], [0.4, 7.08, 5.51], [3.0, 8.16, 1.03], [6.72, 10.34, 0.58], [9.23, 8.47, 7.05]], "O": [[7.01, 5.55, 0.1], [9.49, 8.72, 3.26], [0.11, 7.44, 1.13], [8.6, 9.7, 9.34], [3.09, 9.66, 9.75], [4.61, 1.4, 0.51], [9.36, 5.83, 9.56], [7.23, 4.59, 8.41], [2.88, 6.1, 4.94], [1.19, 9.24, 6.73], [10.59, 4.41, 4.62], [1.09, 1.87, 3.68], [5.76, 9.01, 5.32], [6.59, 1.8, 2.21], [8.59, 6.11, 5.06], [4.3, 6.51, 2.29], [0.65, 7.09, 8.28], [3.57, 2.83, 6.01], [1.13, 6.19, 3.15], [3.28, 2.54, 2.51], [8.97, 2.01, 3.57], [0.87, 0.26, 8.83], [6.5, 9.3, 7.66], [2.64, 0.68, 6.99], [6.76, 7.16, 3.53], [1.17, 4.76, 9.41], [8.31, 8.36, 0.95], [5.16, 3.09, 8.05], [0.18, 2.7, 10.09], [2.43, 8.38, 3.81], [9.58, 0.17, 0.74], [10.54, 4.72, 1.38], [3.49, 0.79, 4.4], [0.0, 0.98, 6.43], [2.36, 5.84, 1.01]], "Si": [[7.61, 2.83, 3.15], [0.85, 6.04, 1.58], [5.58, 7.93, 8.39], [6.73, 4.0, 0.66], [10.11, 5.6, 5.6], [7.75, 5.88, 3.65], [6.26, 1.31, 0.61], [4.51, 4.0, 6.78], [8.3, 9.91, 0.32], [1.09, 0.13, 7.25], [9.36, 7.7, 2.03], [0.18, 7.98, 6.97], [0.01, 5.57, 8.53], [8.06, 8.68, 8.17], [3.87, 2.85, 0.98], [3.78, 1.2, 5.98], [6.77, 3.02, 8.52], [2.44, 1.21, 3.11], [7.76, 5.83, 9.31], [6.88, 1.45, 6.15], [3.13, 9.21, 2.46], [1.69, 7.05, 4.42]], "Y": [[4.75, 7.22, 4.57], [5.76, 0.23, 3.82], [5.9, 8.02, 1.34]]}}, "density": {"method": "The volume that VASP's r²SCAN+rVV10 gave after the learned potential's quench.", "known_error": "It was 4% from the measured density (root mean square) in 45 oxide glasses and dense films.", "g_per_cm3": 3.02}, "thermal_conductivity": {"method": "Calculated by the harmonic theory of Allen and Feldman, in r²SCAN+rVV10 without spin, by our plane-wave PAW DFT code. That relaxed the cell's atoms again at its volume, to 0.003 eV/Å, and found its force constants by perturbation theory, at 500 eV and Γ. They were interpolated to 4×4×4 wavevectors, with the long-ranged forces of the Born charges. A mode's diffusivity sums its couplings to the others by the heat flux, and we gave that sum's delta function a Gaussian's standard deviation of 1.5 meV, which is four spacings of the lower half of the modes. The modes have Bose–Einstein statistics, and the structure is frozen at every temperature. Anharmonicity, the long free paths of sound waves, any electrons' heat and a film's interfaces are left out.", "known_error": "It usually reads low, and it failed its check on films. For about 55 bulk oxide glasses at room temperature, it gave a median 0.8 of the measured value, and 0.65 to 1.1 for eight in ten. About a quarter of those were measured as diffusivities, which we multiplied by our own heat capacities. For 19 oxide and nitride films the median was 0.8 too, but that range was 0.5 to 1.6, and it predicted the changes between one laboratory's films no better than assuming none. In–Zn and In–Ga–Zn oxides read 0.45 to 0.75, and no oxide of Hf or Zr could be checked. Other temperatures are nearly unchecked, and the cold values can be much lower still, as Si₃N₄'s was at 100 K.", "at_300_k_w_per_m_k": 0.943, "along_x_y_and_z_at_300_k_w_per_m_k": [0.89, 0.998, 0.94], "by_temperature_w_per_m_k": {"100 K": 0.457, "150 K": 0.647, "200 K": 0.779, "250 K": 0.873, "300 K": 0.943, "400 K": 1.04, "500 K": 1.09, "600 K": 1.13}}, "dielectric_response": {"method": "Perturbation theory in r²SCAN+rVV10 by our DFT code, on a shifted 2×2×2 mesh, with the ions' part from the harmonic modes at Γ. One soft mode can dominate that part in a cell.", "known_error": "These weren't themselves checked against measurements. In 356 oxide cells both constants were a median 2% above those of a method in VASP, whose static constant erred by about 25% against measured oxides. That one was 1.6 to 1.8 times too high for five of nine films with much La or Zr, and only 0.4 to 0.6 of the four highest measured constants, those of Nb₂O₅, SrTa₂O₆, LaLuO₃ and a bismuth borate.", "electronic_dielectric_constant": 3.26, "static_dielectric_constant": 9.72, "mean_born_charges_e": {"B": 2.02, "Ca": 2.45, "N": -2.24, "O": -1.94, "Si": 3.19, "Y": 3.58}}, "notes_on_the_results": {"caution": ["In this cell, as last relaxed in r²SCAN+rVV10 by our DFT code, boron has only two neighbours within 2 Å at 1 of 7 sites. The learned potential's fast quench often leaves such atoms, which a real glass needn't have. In r²SCAN+rVV10, cells with them typically have a harmonic mode at 1,800 to 2,100 cm⁻¹, which cells without them lack."]}, "run_times": ["r²SCAN+rVV10 relaxation, perturbation theory with a field and Allen–Feldman sums in our DFT code (98 atoms): 314 s on 16 vCPUs (AMD EPYC)."]}